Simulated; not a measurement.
{"formula": "Fr4RuO4", "space_group": "I4/m", "property": "Mössbauer parameters", "of": {"nucleus": "99Ru"}, "method": {"name": "r²SCAN+rVV10", "program": "dft", "known_error": "In our tests its isomer shifts missed 11 measured ones by 0.06 mm/s on average, of a range of 1.9."}, "notes": ["The parameters are for atoms at rest. Velocities are for the γ ray of 89.4 keV. The coupling is eQVzz, for the excited level's tabulated quadrupole moment Q of +231 mb (Stone, IAEA, INDC(NDS)-0833, 2021).", "The hyperfine field rests on the calculated magnetic order, leaves out its orbital and dipolar parts, which can be as large, and isn't given as a value. In our tests on two oxides, with parallel spins, it was 0.9 and 2.9 times the measured one.", "The isomer shift is against Ru metal, from the density at the nucleus by a straight line that is fitted to the measured shifts of 11 sites. Four of those are complex ions, which we calculated in salts of our own choice. We haven't compared this nucleus's calculated couplings with measured ones.", "The gradients are those of the magnetic state, whose order, uneven filling of the orbitals or slight distortion can give a site a gradient or an asymmetry that the structure's symmetry forbids.", "The gradient at Ru depends on how its open d shell is filled, which spin–orbit coupling, left out here, can change. In our tests on four salts of Fe with nearly degenerate d orbitals, the splittings were mostly 1.6 to 3 times too large.", "The remaining notes are on the crystal's structure and ground state.", "Nearly all the compounds of Fr from which the hull is built are copies of like elements' compounds, so a missing competing phase is likelier than usual.", "Without a U, the gap in r²SCAN+rVV10 of a compound with moments on an open d shell can be several times too narrow.", "The magnetic orders were compared without spin–orbit coupling, which is strong on Ru, and can change which is lowest.", "r²SCAN+rVV10 can choose the wrong magnetic order, or give one to a crystal that really has none."], "structure": {"cell": {"a": 8.742, "c": 5.991}, "sites": [["Fr", "8h", 0.2017, 0.3927, 0], ["Ru", "2a", 0, 0, 0], ["O", "8h", 0.0667, 0.7934, 0]], "relaxed_in": "r²SCAN+rVV10", "starting_structure": "a guess, made by putting other elements into another crystal's structure, with its cell estimated from like compounds, by learned potentials and a fit to DFT's volumes"}, "values": {"sites": {"Ru": {"isomer_shift_mm_per_s": 0.3, "quadrupole_coupling_mm_per_s": 0.04, "Vzz_1e21_V_per_m2": 0.52, "asymmetry": 0, "Vzz_axis": "along c", "contact_hyperfine_field_T": null}}}, "ground_state": {"method": "r²SCAN+rVV10", "program": "dft", "energy_above_hull_meV_per_atom": 0, "magnetic_order": "antiferromagnetic"}, "notes_on_the_results": {"notes": ["At Ru the calculation gives a contact hyperfine field of size 28.1 T.", "By Löwdin's projections, Ru's d orbitals hold 6.34 electrons, and dxy + dx²−y² − (dxz + dyz)/2 − dz² is −1.16, with z along the axis of Vzz. These counts move charge from anions to cations, so they compare only between sites with like neighbours, and to about 0.03 electron. A positive imbalance makes Vzz more positive, but uneven p orbitals, which aren't counted, often outweigh it."]}, "run_times": {"this_property": ["r²SCAN+rVV10 single point with electric field gradients (18 atoms, 128 k-points, spin-polarised): 77 s on 16 vCPUs (Intel Xeon).", "r²SCAN+rVV10 single point (18 atoms, 128 k-points, spin-polarised): 2.2 min on 16 vCPUs (Intel Xeon).", "Together these used 55 vCPU-minutes."]}}